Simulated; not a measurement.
{"formula": "CaTiO3", "space_group": "Pm-3m", "property": "relaxed structure and ground state", "method": {"name": "revPBE", "program": "dft", "in_general": "The crystal is relaxed with density functional theory in a plane-wave PAW code, using revPBE, a GGA functional, with spin. DFT starts from a learned potential's guess (PET-MAD or PET-OMat) where that lies near the starting structure, and from the starting structure too where the guess goes far. A few collinear magnetic orders are tried wherever a moment survives, and the relaxation keeps the starting symmetry unless such an order lowers it. All this is at 0 K, for perfectly ordered crystals, without zero-point energy, spin–orbit coupling, a Hubbard U or long-range dispersion forces."}, "structure": {"cell": {"a": 3.907}, "sites": [["Ca", "1a", 0, 0, 0], ["Ti", "1b", 0.5, 0.5, 0.5], ["O", "3c", 0, 0.5, 0.5]], "relaxed_in": "revPBE", "starting_structure": "a calculated one from the Materials Project", "before_relaxation": {"space_group": "Pm-3m", "cell": {"a": 3.889}, "sites": [["Ca", "1a", 0, 0, 0], ["Ti", "1b", 0.5, 0.5, 0.5], ["O", "3c", 0, 0.5, 0.5]]}}, "values": {"volume_Å3_per_atom": 11.93, "density_g_per_cm3": 3.78, "formation_energy_eV_per_atom": -2.911, "band_gap_eV": 1.89, "least_direct_gap_eV": 2.34, "magnetic_order": "none"}, "notes_on_the_results": {"notes": ["Relaxed CaTiO₃: space group Pm-3m, 5 atoms in the primitive cell, 11.93 Å³ per atom, 3.78 g/cm³", "Neighbours: Ca has 12 O at 2.76 Å [CaO₁₂ cuboctahedron]. Ti has 6 O at 1.95 Å [TiO₆ octahedron]. O has 2 Ti at 1.95 Å (180° apart) and 4 Ca at 2.76 Å. The shortest Ca–Ti distance is 3.38 Å, Ca–Ca 3.91 Å and Ti–Ti 3.91 Å.", "Formation energy: −2.911 eV per atom, from fcc Ca (space group Fm-3m), hcp Ti (space group P6_3/mmc) and O₂ molecules.", "Magnetism: no moments survive from a start with parallel spins.", "Band gap (revPBE): 1.89 eV, indirect, from R to Γ. The least direct gap is 2.34 eV, at Γ."], "on_the_method": {"caveats": ["At room temperature the crystal is orthorhombic, so a measurement may be of that form and not of this one."]}}, "run_times": {"this_calculation": ["revPBE single point, 2 runs (5 atoms): 3 s (256 k-points, spin-polarised) and 3 s (686 k-points) on 4 vCPUs (Intel Xeon).", "revPBE relaxation (5 atoms, 256 k-points, 5 steps): 4 s on 4 vCPUs (Intel Xeon).", "revPBE single point with band energies, 2 runs (5 atoms, 128 k-points): 3 s (bands at 4 k-points) and 5 s (bands at 44 k-points) on 4 vCPUs (Intel Xeon).", "Together these used 72 vCPU-seconds."]}}